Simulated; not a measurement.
{"formula": "ZnAl2S4", "space_group": "Fd-3m", "property": "point defect", "of": {"defect": "Al on Zn's site"}, "method": {"name": "DD-RSH-CAM supercell at one k-point, with the atoms held where r²SCAN left them after a search in PBEsol, and corrected for its size", "program": "VASP 6.6.1, with our DFT code for the band gap and the permittivities, and pydefect 0.10.1 for the correction", "known_error": "This sort of defect wasn't checked systematically, but donors' levels deeper than 0.1 eV were 0.4 eV from measured ones on average, and anion vacancies' 0.2 eV."}, "notes": ["Charges from +1 to −1 were calculated, in a supercell of 56 atoms whose images lie 10.0 Å apart. There, at one mean-value k-point, away from Γ, VASP relaxed ten defect structures with PBEsol, and then, with r²SCAN, the best at each charge that the defect held. A relaxation stops, often at its first step in the second functional, once it is predicted to gain under 4 meV more in the first or 8 meV in the second, and that gain is counted. One that runs out of steps may have up to 50 meV left. The size correction (after Kumagai and Oba) uses a static permittivity of 10.6.", "VASP then ran DD-RSH-CAM on four of the defect's structures and on the perfect cell, with the atoms held. Those are the states that were stable in r²SCAN or might become so, and the hybrid hasn't tested any other charge. The valence-band top is the perfect cell's highest level, moved by r²SCAN's step from its k-point to the true top, and the gap of 3.9 eV is DD-RSH-CAM's by our DFT code. DD-RSH-CAM's share of exact exchange falls from 100% at short range to 17% at long range, which is the inverse of the crystal's electronic permittivity, and is half way between at 0.4 Å.", "Only the nearest neighbours are listed, so longer bonds may be left out.", "The remaining notes are on the crystal's structure and ground state.", "The gap in r²SCAN is typically 20 to 30% too narrow, by our tests."], "caution": "Some of these results are doubtful; see the notes after them.", "values": {"host_band_gap_eV": 3.86, "stable_charges": [1, -1], "further_charges_may_be_stable": true, "transition_levels": [{"charges": "+1/-1", "above_valence_band_eV": 3.76, "below_conduction_band_eV": 0.1}]}, "structure": {"origin_choice": 2, "cell": {"a": 10.017}, "sites": [["Zn", "8a", 0.125, 0.125, 0.125], ["Al", "16d", 0.5, 0.5, 0.5], ["S", "32e", 0.2593, 0.2593, 0.2593]], "relaxed_in": "r²SCAN", "starting_structure": "a measured one from the Crystallography Open Database"}, "ground_state": {"method": "r²SCAN", "program": "our DFT code", "energy_above_hull_meV_per_atom": 0, "magnetic_order": "none"}, "notes_on_the_results": {"notes": ["As the Fermi level rises through the gap, the defect's charge goes from +1 to −1. (+1/−1) lies 3.76 eV above the valence-band top and 0.10 eV below the conduction-band bottom. It takes more than one electron at once, but there the charge 0 lies 0.04 eV higher by a hydrogen-like estimate, so near that a negative U isn't shown.", "Counting from the valence-band top, the study from r²SCAN's energies, in HSE06's gap of 3.4 eV, has (+1/0) shallow, about 0.057 eV from the conduction-band bottom by a hydrogen-like model.", "At a charge of +1, it has 4 S at 2.27 Å, where Zn had 4 S at 2.33 Å. At a charge of −1, it has 3 S at 2.30 Å and 1 Zn at 2.61 Å, where Zn had 4 S at 2.33 Å (of which 1 S is now 3.80 Å away), and lies 1.5 Å off the site.", "These further numbers aren't settled. Another state at a charge of 0 isn't counted, since some of the charge is in a band. If it is counted, then by DD-RSH-CAM's own states, at +1, 0 and −1, (+1/0) lies 0.20 eV below the conduction-band bottom. The energy of so spread an electron depends on the cell. At its one k-point, the perfect crystal's lowest empty level lies 0.40 eV above the conduction-band bottom, and the electron gains up to 0.31 eV by exchange with itself.", "A charge of 0 came out stable in r²SCAN, and here its energy is only an estimate, so the level that skips it may be false.", "The level (+1/−1) lies so near the conduction-band bottom that the charge −1 may not be stable."]}, "run_times": {"this_property": ["Our DFT code, r²SCAN DFPT permittivity and Born charges with their ground state (14 atoms, 4×4×4 k-mesh, further k-points of its own for the field's response): 13 s on 16 vCPUs (AMD EPYC).", "Our DFT code, RPA@r²SCAN dielectric matrix at one q-point with its ground state (14 atoms, 4 k-points, 1,048 empty bands, 150 eV screening cutoff): 24 s on 16 vCPUs (AMD EPYC).", "Our DFT code, DD-RSH-CAM single point (14 atoms, 4×4×4 k-mesh): 21 s on 16 vCPUs (AMD EPYC).", "Our DFT code, DD-RSH-CAM's screened stand-in single point with band energies (14 atoms, 4×4×4 k-mesh, bands at 1 k-point): 42 s on 16 vCPUs (AMD EPYC).", "Our DFT code, r²SCAN single point (14 atoms, 4×4×4 k-mesh): 5 s on 4 vCPUs (Intel Xeon).", "Our DFT code, HSE06 single point with band energies (14 atoms, 4×4×4 k-mesh, bands at 1 k-point): 45 s on 16 vCPUs (Intel Xeon).", "Our DFT code, r²SCAN single point with band energies (14 atoms, 4×4×4 k-mesh, bands at 4 k-points): 5 s on 4 vCPUs (Intel Xeon).", "Our DFT code, r²SCAN DFPT Γ-point phonons, permittivity and Born charges with their ground state (14 atoms, 4×4×4 k-mesh, further k-points of its own for the field's response): 23 s on 16 vCPUs (Intel Xeon).", "pydefect, finite-size charge corrections, 11 runs: 2 to 3 s each on 4 vCPUs, summing to 27 s.", "Its runs, timed or not, include those on the perfect crystal, and the semilocal search for the defect's structures."]}}